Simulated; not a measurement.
{"material": "I4/mmm NbPd₃(112) on Pnma Ni₂Si(001)", "family": "joints between two conductors", "design": {"substrate": "Ni2Si", "film": "NbPd3", "fit": 1}, "method": "One abrupt interface between two stoichiometric slabs in vacuum, at 0 K, with the film strained to the substrate. Indices are on the axes of each space group's standard setting. Each crystal was relaxed beforehand in r²SCAN+rVV10 in VASP. The learned potential PET-MAD ranked its faces and endings, and with D3 chose the arrangement, and but for magnetic metals and some other magnets set the film's thinning and inner displacements and each slab's far face, which DFT holds as they are. r²SCAN+rVV10 in our DFT code (PAW, 480 eV, dipole correction) relaxed up to 6 Å on each side of the interface, and the same atoms of each slab alone, for up to three pairs of endings. The values are those of the pair with the highest work of separation less the cost of its two cuts, which is the potential's less what the bare slabs gain in DFT.", "check_against_measurements": {"summary": "The works were compared with published values for 30 pairs. The 6 pairs of solid elements, whose values rest on estimated surface energies, were 0.27 J/m² off (root mean square), but the 24 of a metal on a carbide, nitride or boride, mostly measured as liquid drops and then raised by 28% (the median by which the solid metals' calculated surface energies exceed their liquids' measured surface tensions), were 1.3 J/m² too high on average, and their differences hardly beat predicting none (1.15 against 1.26 J/m²). The work functions of 41 faces, nearly all of elements, were 0.31 eV off, and 0.11 eV too low on average. Works between other compounds, and the distance, are unchecked. About a fifth of the library was added after this comparison: most of its magnets, ordered alloys and semimetals, every crystal of over 24 atoms, and those with Pr, Nd or a noble gas.", "properties": {"work of separation": {"bar": "missed, with an error in a change of 1.18 J/m², against a bar of 0.45 and 1.44 for predicting no change", "least_change_taken_as_resolved": "1.45 J/m²"}, "contact potential": {"bar": "missed, with an error in a change of 0.41 eV, against a bar of 0.30 and 0.82 for predicting no change", "least_change_taken_as_resolved": "0.45 eV"}}}, "warnings": ["Nothing tests whether the two crystals would react, or whether this interface could be grown. Other faces, endings or oxygen contents can give very different values."], "substrate": {"formula": "Ni2Si", "space_group": "Pnma", "lattice_lengths_A": [4.913, 3.698, 6.996], "face": "(001)", "cells_in_the_ending": 1, "outer_planes_before_relaxing": "Si, Ni at 0.4 Å, Ni at 1.2 Å, Si at 1.6 Å", "bare_work_function_eV": 4.99}, "film": {"formula": "NbPd3", "space_group": "I4/mmm", "lattice_lengths_A": [3.896, 3.896, 7.995], "face": "(112)", "cells_in_the_ending": 1, "outer_planes_before_relaxing": "NbPd₃, NbPd₃ at 2.3 Å", "note": "The lattice lengths are the unstrained crystal's, and the bare levels the strained film's.", "bare_work_function_eV": 4.91}, "fit": "2 cells of NbPd₃(112) on 3 of Ni₂Si(001), with [11-1] along [100], in 54.5 Å² and 120 atoms; the film is strained by +1.2% and +0.7% in the plane and −0.5% along its normal", "values": {"work_of_separation_J_per_m2": 3.97, "shortest_distance_across_A": 2.33, "contact_potential_eV": -0.09}, "standard_errors": {"work_of_separation_J_per_m2": 0.06, "contact_potential_eV": 0.21, "shortest_distance_across_A": 0.02}, "definitions": {"work_of_separation_J_per_m2": "The energy to part the interface into two relaxed slabs, with the film still strained.", "shortest_distance_across_A": "The shortest distance between an atom of the substrate and one of the film.", "contact_potential_eV": "The film's work function less the substrate's, on the bare faces that join.", "standard_errors": "Rough allowances for tied endings, a field in a slab, charge in r²SCAN's bands or a semimetal's gap on the k-mesh. They aren't statistical, and leave out the method's own error."}, "search": ["the learned potential PET-MAD, with D3's dispersion, relaxed 48 placings of 3 pairs of endings, and has a work of separation of 4.22 J/m² for this one", "Ni₂Si ends, before relaxing and in one cell of its face, in Si, Ni at 0.4 Å, Ni at 1.2 Å, Si at 1.6 Å", "NbPd₃ ends, before relaxing and in one cell of its face, in NbPd₃, NbPd₃ at 2.3 Å"], "other_endings": ["in the same DFT with Ni₂Si ending in Ni, Si at 0.4 Å, Ni at 1.0 Å, Ni at 1.6 Å, which ranks 0.07 J/m² behind: contact potential +0.34 eV and work of separation 3.85 J/m² (its joined cell's furthest atom, of Nb, moved 0.31 Å)", "in the same DFT with Ni₂Si ending in Ni, Si at 0.6 Å, Ni at 1.0 Å, Ni at 1.9 Å, which ranks 0.24 J/m² behind: contact potential +0.17 eV and work of separation 3.69 J/m² (its joined cell's furthest atom, of Ni, moved 0.29 Å)", "another pair of endings ties with the first, in this ranking or in the potential's alone, so its values could have come first"], "bonding": "shortest distance across 2.33 Å (Pd–Si, the film's atom first); contacts within 1.17 times their covalent radii and 0.7 Å of both atoms' shortest: Pd–Si 14.7 per nm² at 2.33–2.88 Å, Nb–Ni 7.3 per nm² at 2.50–3.14 Å, Nb–Si 7.3 per nm² at 2.60–2.94 Å, Pd–Ni 14.7 per nm² at 2.60–2.82 Å", "structure": {"cell_A": [[0.0, 4.913, 0.0], [-11.094, 0.0, 0.0], [0.0, 0.0, 40.32]], "symbols": "Ni Ni Si Ni Ni Si Ni Ni Si Ni Ni Si Ni Ni Si Ni Ni Si Ni Ni Si Ni Ni Si Ni Ni Si Ni Ni Si Ni Ni Si Ni Ni Si Ni Ni Si Ni Ni Si Ni Ni Si Ni Ni Si Ni Ni Si Ni Ni Si Ni Ni Si Ni Ni Si Ni Ni Si Ni Ni Si Ni Ni Si Ni Ni Si Nb Pd Pd Pd Nb Pd Pd Pd Nb Pd Pd Pd Nb Pd Pd Pd Nb Pd Pd Pd Nb Pd Pd Pd Nb Pd Pd Pd Nb Pd Pd Pd Nb Pd Pd Pd Nb Pd Pd Pd Nb Pd Pd Pd Nb Pd Pd Pd", "substrate_atoms": 72, "positions_from_the_learned_potential_A": [[-4.62, 0.11, 7.15], [-4.62, 2.61, 7.61], [-6.47, 1.34, 7.92], [-6.47, 4.01, 8.47], [-4.62, 0.78, 9.4], [-4.62, 3.42, 9.71], [-6.47, 2.18, 10.37], [-6.47, 4.64, 10.95], [-4.62, 0.97, 11.63], [-4.62, 3.26, 12.0], [-6.47, 1.62, 12.83], [-6.47, 3.89, 13.21], [-4.62, 0.21, 13.85], [-4.62, 2.67, 14.46], [-6.47, 1.45, 15.11], [-6.47, 4.08, 15.46], [-4.62, 0.84, 16.31], [-4.61, 3.45, 16.65], [-6.47, 2.23, 17.35], [-6.47, 4.69, 17.85], [-4.63, 0.92, 18.62], [-4.64, 3.21, 18.92], [-6.47, 1.56, 19.81], [-6.47, 4.03, 20.01], [-0.92, 0.11, 7.15], [-0.93, 2.61, 7.61], [-2.77, 1.34, 7.92], [-2.77, 4.01, 8.47], [-0.92, 0.78, 9.4], [-0.92, 3.42, 9.71], [-2.77, 2.18, 10.37], [-2.77, 4.64, 10.95], [-0.92, 0.97, 11.63], [-0.92, 3.26, 12.0], [-2.77, 1.62, 12.83], [-2.77, 3.89, 13.21], [-0.92, 0.21, 13.85], [-0.92, 2.67, 14.46], [-2.76, 1.45, 15.12], [-2.75, 4.08, 15.48], [-0.92, 0.84, 16.37], [-0.92, 3.46, 16.77], [-2.76, 2.25, 17.38], [-2.77, 4.7, 17.88], [-0.92, 0.97, 18.72], [-0.92, 3.38, 19.19], [-2.79, 1.65, 19.79], [-2.94, 4.16, 20.06], [-8.32, 0.11, 7.15], [-8.32, 2.61, 7.61], [-10.17, 1.34, 7.92], [-10.17, 4.01, 8.47], [-8.32, 0.78, 9.4], [-8.32, 3.42, 9.71], [-10.17, 2.18, 10.37], [-10.17, 4.64, 10.95], [-8.32, 0.97, 11.63], [-8.32, 3.26, 12.0], [-10.17, 1.62, 12.83], [-10.17, 3.89, 13.21], [-8.32, 0.21, 13.85], [-8.32, 2.67, 14.46], [-10.18, 1.46, 15.12], [-10.19, 4.08, 15.48], [-8.32, 0.84, 16.32], [-8.33, 3.45, 16.66], [-10.18, 2.24, 17.38], [-10.17, 4.7, 17.88], [-8.31, 0.92, 18.62], [-8.3, 3.21, 18.92], [-10.15, 1.65, 19.8], [-10.0, 4.15, 20.07], [-3.69, 2.55, 32.95], [-6.47, 2.52, 33.17], [-5.08, 0.01, 33.11], [-2.3, 0.01, 33.11], [-6.47, 4.07, 30.96], [-3.7, 4.12, 30.87], [-2.31, 1.64, 30.87], [-5.08, 1.64, 30.87], [-3.69, 0.76, 28.63], [-6.47, 0.76, 28.63], [-5.08, 3.21, 28.63], [-2.31, 3.21, 28.63], [-6.47, 2.31, 26.44], [-3.68, 2.31, 26.41], [-2.31, 4.76, 26.38], [-5.08, 4.76, 26.38], [-3.68, 3.89, 24.14], [-6.47, 3.83, 24.09], [-5.06, 1.46, 24.18], [-2.29, 1.42, 24.15], [-6.47, 0.6, 22.11], [-3.75, 0.5, 21.95], [-2.26, 2.98, 21.95], [-5.06, 2.96, 21.72], [-9.24, 2.55, 32.95], [-0.92, 2.52, 33.17], [-10.63, 0.01, 33.11], [-7.85, 0.01, 33.11], [-0.92, 4.07, 30.96], [-9.24, 4.12, 30.87], [-7.86, 1.64, 30.87], [-10.62, 1.64, 30.87], [-9.24, 0.76, 28.63], [-0.92, 0.76, 28.63], [-10.63, 3.21, 28.63], [-7.85, 3.21, 28.63], [-0.92, 2.32, 26.37], [-9.26, 2.31, 26.41], [-7.85, 4.76, 26.38], [-10.63, 4.76, 26.38], [-9.25, 3.89, 24.14], [-0.92, 3.9, 24.12], [-10.64, 1.42, 24.15], [-7.88, 1.47, 24.19], [-0.93, 0.56, 21.54], [-9.19, 0.5, 21.95], [-7.88, 2.96, 21.72], [-10.68, 2.98, 21.96]], "relaxed_positions_A": [[-4.62, 0.11, 7.15], [-4.62, 2.61, 7.61], [-6.47, 1.34, 7.92], [-6.47, 4.01, 8.47], [-4.62, 0.78, 9.4], [-4.62, 3.42, 9.71], [-6.47, 2.18, 10.37], [-6.47, 4.64, 10.95], [-4.62, 0.97, 11.63], [-4.62, 3.26, 12.0], [-6.47, 1.62, 12.83], [-6.47, 3.89, 13.21], [-4.62, 0.21, 13.85], [-4.62, 2.67, 14.46], [-6.47, 1.43, 15.1], [-6.47, 4.08, 15.46], [-4.61, 0.84, 16.32], [-4.61, 3.48, 16.67], [-6.47, 2.25, 17.31], [-6.47, 4.71, 17.88], [-4.62, 0.97, 18.61], [-4.64, 3.23, 18.93], [-6.47, 1.57, 19.8], [-6.47, 4.03, 20.03], [-0.92, 0.11, 7.15], [-0.93, 2.61, 7.61], [-2.77, 1.34, 7.92], [-2.77, 4.01, 8.47], [-0.92, 0.78, 9.4], [-0.92, 3.42, 9.71], [-2.77, 2.18, 10.37], [-2.77, 4.64, 10.95], [-0.92, 0.97, 11.63], [-0.92, 3.26, 12.0], [-2.77, 1.62, 12.83], [-2.77, 3.89, 13.21], [-0.92, 0.21, 13.85], [-0.92, 2.67, 14.46], [-2.76, 1.43, 15.11], [-2.74, 4.07, 15.49], [-0.92, 0.85, 16.37], [-0.92, 3.5, 16.81], [-2.76, 2.26, 17.35], [-2.75, 4.71, 17.94], [-0.92, 1.07, 18.7], [-0.92, 3.42, 19.23], [-2.79, 1.67, 19.81], [-2.96, 4.17, 20.12], [-8.32, 0.11, 7.15], [-8.32, 2.61, 7.61], [-10.17, 1.34, 7.92], [-10.17, 4.01, 8.47], [-8.32, 0.78, 9.4], [-8.32, 3.42, 9.71], [-10.17, 2.18, 10.37], [-10.17, 4.64, 10.95], [-8.32, 0.97, 11.63], [-8.32, 3.26, 12.0], [-10.17, 1.62, 12.83], [-10.17, 3.89, 13.21], [-8.32, 0.21, 13.85], [-8.32, 2.67, 14.46], [-10.18, 1.43, 15.11], [-10.2, 4.07, 15.49], [-8.33, 0.84, 16.32], [-8.33, 3.48, 16.67], [-10.18, 2.26, 17.35], [-10.19, 4.71, 17.94], [-8.32, 0.97, 18.61], [-8.3, 3.23, 18.93], [-10.16, 1.67, 19.81], [-9.98, 4.17, 20.12], [-3.7, 2.53, 32.99], [-6.47, 2.5, 33.21], [-5.09, -0.01, 33.15], [-2.31, -0.01, 33.15], [-6.47, 4.05, 31.01], [-3.7, 4.1, 30.92], [-2.31, 1.62, 30.91], [-5.08, 1.61, 30.91], [-3.7, 0.74, 28.67], [-6.47, 0.74, 28.67], [-5.08, 3.19, 28.67], [-2.31, 3.19, 28.67], [-6.47, 2.31, 26.47], [-3.69, 2.29, 26.45], [-2.31, 4.75, 26.42], [-5.09, 4.75, 26.42], [-3.68, 3.89, 24.2], [-6.47, 3.82, 24.11], [-5.06, 1.46, 24.21], [-2.29, 1.43, 24.2], [-6.47, 0.65, 22.13], [-3.72, 0.52, 22.0], [-2.26, 2.98, 21.99], [-5.05, 2.98, 21.71], [-9.24, 2.53, 32.99], [-0.92, 2.5, 33.21], [-10.63, -0.01, 33.15], [-7.85, -0.01, 33.15], [-0.92, 4.05, 31.01], [-9.24, 4.1, 30.92], [-7.86, 1.62, 30.91], [-10.63, 1.61, 30.91], [-9.24, 0.74, 28.67], [-0.92, 0.74, 28.67], [-10.63, 3.19, 28.67], [-7.85, 3.19, 28.67], [-0.92, 2.31, 26.42], [-9.25, 2.29, 26.45], [-7.85, 4.75, 26.42], [-10.63, 4.75, 26.42], [-9.26, 3.89, 24.2], [-0.92, 3.89, 24.17], [-10.65, 1.43, 24.2], [-7.87, 1.46, 24.21], [-0.92, 0.57, 21.6], [-9.22, 0.52, 22.0], [-7.89, 2.98, 21.71], [-10.68, 2.98, 21.99]], "largest_force_eV_per_A": 0.072}, "run_times": ["structure search with the learned potential PET-MAD and D3 (120 atoms): 261 s on 16 vCPUs (AMD EPYC).", "r²SCAN+rVV10 relaxation of a slab in our DFT code, 7 runs (48 to 120 atoms): 39 to 632 s each on 16 vCPUs (AMD EPYC, Intel Xeon).", "r²SCAN+rVV10 single point of a slab in our DFT code, 7 runs (48 to 120 atoms): 72 to 652 s each on 16 vCPUs (AMD EPYC, Intel Xeon)."]}